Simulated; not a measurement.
{"formula": "RbAs2F7", "space_group": "P1", "property": "electric field gradients and quadrupole couplings", "method": {"name": "r²SCAN", "program": "dft", "known_error": "In our tests on 74 crystals, 83 quadrupole couplings of various elements lay typically 10% from the measured ones, and within 25% four times in five, though small ones can be far off."}, "notes": ["The gradients are for atoms at rest. Vzz is the tensor's principal value of largest size. A coupling is the size of eQVzz/h, for the isotope's tabulated quadrupole moment Q (Stone, IAEA, INDC(NDS)-0833, 2021). A site's number counts its element's sites in the structure's order.", "The remaining notes are on the crystal's structure and ground state.", "The gap of a halide in r²SCAN is typically 25 to 35% too narrow, by our tests."], "caution": "The crystal's structure or ground state is in some doubt; see the notes after the results.", "values": {"sites": {"Rb": {"Vzz_1e21_V_per_m2": -2.53, "asymmetry": 0.69, "isotope": "87Rb", "quadrupole_coupling_size_MHz": 8.17, "highest_NQR_line_MHz": 4.4}, "As1": {"Vzz_1e21_V_per_m2": -24.6, "asymmetry": 0.08, "Vzz_axis": "at 46° to its shortest bond (to F)", "isotope": "75As", "quadrupole_coupling_size_MHz": 185, "highest_NQR_line_MHz": 92.7}, "As2": {"Vzz_1e21_V_per_m2": -27.3, "asymmetry": 0.08, "Vzz_axis": "at 50° to its shortest bond (to F)", "isotope": "75As", "quadrupole_coupling_size_MHz": 206, "highest_NQR_line_MHz": 103}, "F1": {"Vzz_1e21_V_per_m2": 16.5, "asymmetry": 0.09}, "F2": {"Vzz_1e21_V_per_m2": 10.4, "asymmetry": 0.1}, "F3": {"Vzz_1e21_V_per_m2": 17.0, "asymmetry": 0.11}, "F4": {"Vzz_1e21_V_per_m2": 16.8, "asymmetry": 0.15}, "F5": {"Vzz_1e21_V_per_m2": 11.7, "asymmetry": 0.24}, "F6": {"Vzz_1e21_V_per_m2": 14.2, "asymmetry": 0.12}, "F7": {"Vzz_1e21_V_per_m2": 16.7, "asymmetry": 0.16}}}, "structure": {"cell": {"a": 4.665, "b": 4.777, "c": 9.401, "alpha": 76.9, "beta": 87.75, "gamma": 62.96}, "sites": [["Rb", "1a", 0, 0, 0], ["As", "1a", 0.314, 0.4536, 0.6831], ["As", "1a", 0.4879, 0.0301, 0.3403], ["F", "1a", -0.1603, 0.0709, 0.3025], ["F", "1a", 0.2972, 0.4315, 0.8887], ["F", "1a", 0.2344, 0.3982, 0.224], ["F", "1a", 0.3998, 1.0443, 0.7347], ["F", "1a", 0.4268, 0.3734, 0.488], ["F", "1a", 0.5436, 0.8436, 0.1891], ["F", "1a", 0.7189, 0.3711, 0.7079]], "relaxed_in": "r²SCAN", "starting_structure": "a calculated one from the Alexandria database"}, "ground_state": {"method": "r²SCAN", "program": "dft", "energy_above_hull_meV_per_atom": 20, "magnetic_order": "none"}, "notes_on_the_results": {"notes": ["By Löwdin's projections, As1's p orbital along the axis of Vzz holds 0.79 electrons, and the two across it 0.48 each on average; As2's p orbital along the axis of Vzz holds 0.80 electrons, and the two across it 0.46 each on average. These counts move charge from anions to cations, so they compare only between sites with like neighbours, and to about 0.03 electron. In our tests such counts followed large changes of a gradient, but not always those of about 10%.", "The remaining notes are on the crystal's structure and ground state.", "The crystal's relaxation moved far from the starting structure.", "Another structure of this formula, one built by analogy with a form of KAs₂F₇, in space group P2_1/c, lies 19 meV per atom below the crystal."]}, "run_times": {"this_property": ["r²SCAN single point with electric field gradients (10 atoms, 224 k-points): 7 s on 16 vCPUs (AMD EPYC).", "r²SCAN single point (10 atoms, 224 k-points): 17 s on 16 vCPUs (Intel Xeon).", "Together these used 6.4 vCPU-minutes."]}}